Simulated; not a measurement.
{"formula": "ZnSn2F6", "space_group": "C2/m", "property": "band gap", "method": {"name": "HSE06, without phonons or spin–orbit coupling, but for the values that name the coupling", "program": "dft"}, "notes": ["HSE06's band edges were sought on its k-mesh, at points where the ground state's bands lie at or near their edges, and where its own levels pointed to a narrower gap. So a place that symmetry doesn't fix is usually taken from those bands, and is only rough.", "The change that spin–orbit coupling makes to the gap is from HSE06 made self-consistent with it.", "Coordinates of k are in the reciprocal axes of the conventional cell."], "values": {"band_gap_eV": 4.58, "gap_type": "indirect", "valence_top_at": "near k = (1, 0.33, 0)", "conduction_bottom_at": "zone-boundary point k = (1, 0, 0)", "least_direct_gap_eV": 4.68, "least_direct_gap_at": "zone-boundary point k = (1, 0, 0)", "band_gap_with_spin_orbit_eV": 4.56, "least_direct_gap_with_spin_orbit_eV": 4.66}, "structure": {"cell": {"a": 9.542, "b": 3.394, "c": 8.16, "beta": 102.99}, "sites": [["Zn", "2a", 0, 0, 0], ["Sn", "4i", 0.2133, 0, 0.6952], ["F", "4i", 0.1254, 0, 0.2323], ["F", "4i", 0.3522, 0, 0.5163], ["F", "4i", 0.3814, 0, 0.0386]], "relaxed_in": "r²SCAN+rVV10", "starting_structure": "a calculated one from the Alexandria database"}, "ground_state": {"method": "r²SCAN+rVV10", "program": "dft", "energy_above_hull_meV_per_atom": 104, "band_gap_eV": 3.79, "band_gap_with_spin_orbit_eV": 3.77, "magnetic_order": "none"}, "notes_on_the_results": {"notes": ["The remaining notes are on the crystal's structure and ground state.", "Another structure of this formula, one from Alexandria in space group P2_1/c, lies 67 meV per atom below the crystal."], "on_the_method": {"known_error": "In our tests on ten ionic halides to which it gave 4 to 6 eV, HSE06 was 1.1 to 2.6 eV narrower than the measured band gap."}}, "run_times": {"this_property": ["HSE06 single point with band energies, 2 runs (9 atoms): 8 s (30 k-points, bands at 3 k-points) and 11 s (48 k-points, bands at 2 k-points) on 16 vCPUs (AMD EPYC).", "HSE06+SOC single point with band energies (9 atoms, 30 k-points, bands at 3 k-points): 37 s on 16 vCPUs (AMD EPYC).", "Together these used 15 vCPU-minutes."]}}